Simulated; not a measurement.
{"formula": "In3AsTe3", "space_group": "Cm", "property": "relaxed structure and formation energy", "method": {"name": "r²SCAN+rVV10", "program": "dft", "known_error": "On compounds with a large volume per atom in our tests, it missed measured formation enthalpies by 0.06 eV per atom and volumes by 1.7% on average. Its competing phases and elements may have used any of our builds. Put on one zero, their energies agreed within 0.13 meV per atom in nine of ten, but about one magnetic run in fifty ended in another state."}, "notes": ["A learned potential took the relaxation's first steps, and DFT finished it. No distortion of lower symmetry was looked for, except any that an order of spins or orbitals brings, so the crystal may be unstable against one.", "The values with spin–orbit coupling rest on a further run, with no atom moved. All the others leave it out.", "The hull is built from a list of measured and predicted phases of these elements, in the same method. Most of those were relaxed by a learned potential and then loosely by DFT, which in a few left the potential's cell as it was.", "A label such as In1 counts that element's sites, in the structure's order.", "The formation energy is relative to fcc In, grey As and trigonal Te.", "Its two gaps alone don't show whether spin–orbit coupling has inverted the bands."], "caution": "Some of these results are doubtful; see the notes after them.", "structure": {"cell": {"a": 14.467, "b": 4.343, "c": 7.574, "beta": 99.51}, "sites": [["In", "2a", 0, 0, 0], ["In", "2a", 0.2426, 0, 0.774], ["In", "2a", 0.4942, 0, 0.5207], ["As", "2a", 0.4293, 0, 0.8245], ["Te", "2a", 0.1902, 0, 0.1027], ["Te", "2a", 0.6894, 0, 0.5347], ["Te", "2a", 0.9116, 0, 0.3126]], "relaxed_in": "r²SCAN+rVV10", "before_relaxation": {"source": "a calculated one, made by putting other elements into a structure from the Materials Project or the Crystallography Open Database and relaxing it with the learned potential PET-OMat", "space_group": "Cm", "cell": {"a": 14.726, "b": 4.419, "c": 7.733, "beta": 98.94}, "sites": [["In", "2a", 0, 0, 0], ["In", "2a", 0.2443, 0, 0.7718], ["In", "2a", 0.4962, 0, 0.5222], ["As", "2a", 0.4306, 0, 0.8254], ["Te", "2a", 0.1893, 0, 0.0973], ["Te", "2a", 0.6908, 0, 0.5356], ["Te", "2a", 0.9153, 0, 0.3163]]}}, "values": {"formation_energy_eV_per_atom": -0.394, "energy_above_hull_meV_per_atom": 9, "cohesive_energy_eV_per_atom": 3.04, "band_gap_eV": 0.11, "gap_is_direct": true, "least_direct_gap_eV": 0.11, "density_g_per_cm3": 5.68, "volume_Å3_per_atom": 33.52, "magnetic_order": "none", "formation_energy_with_spin_orbit_eV_per_atom": -0.392, "band_gap_with_spin_orbit_eV": 0.06, "least_direct_gap_with_spin_orbit_eV": 0.06, "dimensions_of_bonding": 3, "is_polar": true, "nearest_neighbours_Å": {"In–As": 2.63, "In–Te": 2.72}, "neighbours": {"In1": "2 As at 2.66 Å and 2 Te at 2.73 and 2.87 Å [InAs₂Te₂ tetrahedron, angles 103 to 115°]", "In2 and In3": "1 As at 2.63 to 2.66 Å and 3 Te at 2.72 to 2.85 Å [InAsTe₃ tetrahedron, angles 99 to 120°]", "As": "4 In (1 at 2.63 and 3 at 2.66 Å)", "Te1": "2 In at 2.72 and 2.73 Å (99° apart)", "Te2 and Te3": "3 In at 2.81 to 2.87 Å"}, "lowest_mixture_of_other_formulas": [{"formula": "In2Te3", "space_group": "Cc", "share_of_atoms": 0.714, "formation_energy_eV_per_atom": -0.42, "structure_is_from": "our own calculations"}, {"formula": "InAs", "space_group": "F-43m", "share_of_atoms": 0.286, "formation_energy_eV_per_atom": -0.36, "structure_is_from": "the Materials Project"}], "energy_above_that_mixture_meV_per_atom": 9}, "notes_on_the_results": {"notes": ["With a gap as narrow as this crystal's, r²SCAN+rVV10 can put the wrong valley lowest, as it does in Ge.", "Through its 2 As and 2 Te, In1 shares corners with 9 In (In–Te/As–In 99 to 112°). Through its 1 As and 3 Te, In2 shares corners with 8 In (In–Te/As–In 99 to 112°). Through its 1 As and 3 Te, In3 shares corners with 9 In (In–As/Te–In 100 to 112°).", "Another structure of this formula, one built by analogy in space group Pmn2_1, is level with the crystal, and has nearly the same volume.", "No moments survive from a start with parallel spins.", "The band gap is direct, at Γ.", "In r²SCAN+rVV10, a gap as narrow as this crystal's is often half the real one, or less."]}, "run_times": {"relaxation_and_ground_state": ["The learned potential PET-MAD, first guess at the structure, which DFT may not use (7 atoms): 9 s on 4 vCPUs (AMD EPYC).", "r²SCAN+rVV10 single point, 5 runs (7 atoms): from 11 s (60 k-points, light settings) to 20 s (160 k-points) on 4 vCPUs (AMD EPYC), summing to 72 s.", "r²SCAN+rVV10 relaxation (7 atoms, 160 k-points, 6 steps): 15 s on 16 vCPUs (AMD EPYC).", "r²SCAN+rVV10 single point with band energies (7 atoms, 96 k-points, bands at 141 k-points): 12 s on 16 vCPUs (AMD EPYC).", "r²SCAN+rVV10 single point with band energies, 2 runs (7 atoms, 96 k-points, bands at 16 k-points): 19 to 20 s each on 4 vCPUs (AMD EPYC).", "r²SCAN+rVV10+SOC single point with band energies, 2 runs (7 atoms, 60 k-points): 17 s (bands at 9 k-points) and 17 s (with a search for the band edges over many further k-points) on 16 vCPUs (AMD EPYC).", "Together these used 24 vCPU-minutes."]}}